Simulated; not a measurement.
{"formula": "BaIn2O4", "space_group": "P2_1/c", "property": "relaxed structure and ground state", "method": {"name": "AM05", "program": "VASP 6.6.1", "in_general": "The crystal is relaxed with density functional theory in VASP, a plane-wave PAW code, using AM05, a GGA functional, with spin. DFT starts from a learned potential's guess (PET-MAD or PET-OMat) where that lies near the starting structure, and from the starting structure too where the guess goes far. A few collinear magnetic orders are tried wherever a moment survives, and the relaxation keeps the starting symmetry unless such an order lowers it. All this is at 0 K, for perfectly ordered crystals, without zero-point energy, spin–orbit coupling, a Hubbard U or long-range dispersion forces. VASP gives the energies, forces and stresses, and our own optimiser moves the atoms and the cell, with the stress corrected for the finite cutoff."}, "structure": {"cell": {"a": 10.425, "b": 5.842, "c": 14.452, "beta": 110.04}, "sites": [["Ba", "4e", 0.0783, 0.2458, 0.44], ["Ba", "4e", 0.2436, 0.7441, 0.3089], ["In", "4e", 0.0825, 0.2447, 0.1869], ["In", "4e", 0.2733, 0.7491, 0.5699], ["In", "4e", 0.3786, 0.2455, 0.6932], ["In", "4e", 0.4442, 0.2462, 0.446], ["O", "4e", 0.0094, 0.0246, 0.2709], ["O", "4e", 0.0906, 0.691, 0.4462], ["O", "4e", 0.1879, 0.0436, 0.6132], ["O", "4e", 0.2154, 0.5083, 0.6555], ["O", "4e", 0.2837, 0.1974, 0.8162], ["O", "4e", 0.3669, 0.5784, 0.9785], ["O", "4e", 0.4178, 0.0522, 0.0649], ["O", "4e", 0.4614, 0.5961, 0.1905]], "relaxed_in": "AM05", "starting_structure": "a calculated one from the Materials Project", "before_relaxation": {"space_group": "P2_1/c", "cell": {"a": 10.577, "b": 5.93, "c": 14.674, "beta": 109.97}, "sites": [["Ba", "4e", 0.0797, 0.2437, 0.4388], ["Ba", "4e", 0.2447, 0.7424, 0.3093], ["In", "4e", 0.0822, 0.2426, 0.1863], ["In", "4e", 0.2733, 0.7492, 0.5704], ["In", "4e", 0.3788, 0.2457, 0.6939], ["In", "4e", 0.4443, 0.2461, 0.4468], ["O", "4e", 0.0093, 0.0172, 0.2682], ["O", "4e", 0.0907, 0.6934, 0.4469], ["O", "4e", 0.1883, 0.0432, 0.6146], ["O", "4e", 0.2167, 0.5073, 0.6556], ["O", "4e", 0.2835, 0.2016, 0.8177], ["O", "4e", 0.3674, 0.5788, 0.9798], ["O", "4e", 0.4186, 0.0523, 0.0652], ["O", "4e", 0.4602, 0.5962, 0.1917]]}}, "values": {"volume_Å3_per_atom": 14.76, "density_g_per_cm3": 6.92, "band_gap_eV": 1.42, "least_direct_gap_eV": 1.42, "magnetic_order": "none"}, "notes_on_the_results": {"notes": ["Relaxed BaIn₂O₄: space group P2_1/c, 56 atoms in the primitive cell, 14.76 Å³ per atom, 6.92 g/cm³", "Neighbours: Ba1 has 11 O at 2.60 to 3.43 Å [1 more O at 3.58 Å]. Ba2 has 9 O at 2.56 to 3.39 Å [1 more O at 3.55 Å]. In1 has 6 O at 2.08 to 2.31 Å [InO₆ octahedron, uneven bonds, angles 79 to 96°]. In2 has 6 O at 2.09 to 2.33 Å [InO₆ octahedron, uneven bonds, angles 78 to 105°]. In3 has 6 O at 2.13 to 2.35 Å. In4 has 6 O (5 at 2.07 to 2.33 and 1 at 2.64 Å). O1 has 2 In at 2.08 and 2.09 Å (162° apart) and 4 Ba (3 at 2.64 to 2.83 and 1 at 3.30 Å). O2 has 2 In at 2.15 and 2.16 Å (162° apart) and 4 Ba at 2.60 to 3.24 Å. O3 and O4 have 3 In at 2.09 to 2.26 Å and 3 Ba (1 at 2.58 to 2.65 and 2 at 3.11 to 3.32 Å). O5 has 3 In (1 at 2.07, 1 at 2.31 and 1 at 2.33 Å) and 3 Ba (1 at 2.61, 1 at 3.24 and 1 at 3.29 Å). O6 has 3 In (1 at 2.13, 1 at 2.14 and 1 at 2.17 Å) and 2 Ba at 2.56 and 3.43 Å. O7 has 4 In (1 at 2.18, 2 at 2.33 and 1 at 2.35 Å). O8 has 4 In (3 at 2.13 to 2.31 and 1 at 2.64 Å) and 1 Ba at 3.39 Å. The shortest In–In distance is 3.03 Å, Ba–In 3.42 Å and Ba–Ba 3.98 Å.", "Elemental O couldn't be calculated in AM05, so there is no formation energy.", "Magnetism: no moments survive from a start with parallel spins.", "Band gap (AM05): 1.42 eV, direct, at Γ."]}, "run_times": {"this_calculation": ["The learned potential PET-MAD, first guess at the structure, which DFT may not use (56 atoms): 16 s on 4 vCPUs (Intel Xeon).", "VASP, AM05 single point, 2 runs (56 atoms): 21 min (8 k-points, spin-polarised, light settings) and 57 min (30 k-points) on 32 vCPUs (AMD EPYC).", "The learned potential PET-OMat, finite-difference Hessian to precondition DFT's relaxation (56 atoms): 21 s on 4 vCPUs (AMD EPYC).", "VASP, AM05 relaxation (56 atoms, 8 k-points, 4 steps): 58 min on 32 vCPUs (AMD EPYC).", "VASP, AM05 single point with band energies (56 atoms, 12 k-points, bands at 62 k-points): 1.9 h on 32 vCPUs (AMD EPYC).", "Together these used 132 vCPU-hours."]}}